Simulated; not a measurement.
{"material": "amorphous In₈Se₈₀S₁₂", "family": "infrared chalcogenide glasses", "design": {"base": "Se", "second": "In", "second_percent": 8, "third": "S", "third_percent": 12, "fourth": null, "fourth_percent": 0}, "nominal_atomic_percent": {"In": 8.0, "S": 12.0, "Se": 80.0}, "method": "One cell of this glass, which learned potentials quenched from the melt and DFT then relaxed. One cell's values scatter about the glass's. The melts were cooled under a load, which was chosen to bring six trial glasses near their measured densities. So fast a quench leaves more disorder than a real glass has, and the composition may really crystallise or unmix. VASP then calculated the cells in r²SCAN+rVV10 at one k-point, without spin. A cell counts as relaxed if no force is over 0.15 eV/Å. A learned potential proposes how the ions follow a strain or a field, and directions in which it slides are pinned. That can leave one cell's modulus a fifth too high. The moduli are Voigt's averages, an upper bound. Neighbours are counted within 0.4 Å of the sum of their covalent radii but not across four-membered rings, and their means are over the atoms. The mean bond length averages each kind of bond's median. The formation energy is from the elements' crystals and molecules, whose runs had their own cutoff and k-meshes, with no correction. The electrons' responses are plain r²SCAN's. The spectrum is of independent electrons on a finer mesh, with the empty bands raised by HSE06's shift. Tauc's line is fitted where α is 100,000 to 400,000 per cm. The index is at 1550 nm, from that spectrum alone. The index leaves out the defects' absorption, below the Tauc gap or under 0.25 eV in r²SCAN. A nearly gapless cell's index can be a fifth from the others'.", "check_against_measurements": {"summary": "Against measurements on chalcogenide films and glasses, this method's mean error, and its root-mean-square error in a change, were: density 3% low and 4% (32 cases, and 1 with no value); Young's modulus 14% low and 20% (32 cases); index 7% high and 11% (18 cases); dielectric constant κ 4% high and 24% (8 cases, and 2 with no value); Tauc gap 22% low and 29% (27 cases). Over amorphous materials of all sorts, they were 1% high and 2% for 50 bond lengths, and 1% high and 13% for 53 coordination numbers. Between like materials the Tauc gap did no better than predicting no change. There were too few cases to judge dielectric constant κ. No formation energy or thermal conductivity was compared.", "properties": {"density": {"bar": "met", "least_change_taken_as_resolved": "10%"}, "Young's modulus": {"bar": "missed, with an error in a change of 20%, against a bar of 13% and 44% for predicting no change", "least_change_taken_as_resolved": "22%"}, "refractive index": {"bar": "missed, with an error in a change of 11%, against a bar of 3.5% and 22% for predicting no change", "least_change_taken_as_resolved": "13%"}, "mean bond length": {"bar": "missed, with an error in a change of 2.7% among films, against a bar of 2% and 22% for predicting no change", "least_change_taken_as_resolved": "4%"}, "mean coordination number": {"bar": "missed, with an error in a change of 13% (15% among films), against a bar of 10% and 69% for predicting no change", "least_change_taken_as_resolved": "17%"}}, "failed": {"Tauc gap, between like materials": "an error in a change of 29%, against a bar of 9% and 24% for predicting no change"}}, "atoms_in_the_cell": {"In": 8, "S": 12, "Se": 80}, "density_g_per_cm3": 4.242, "youngs_modulus_gpa": 13.289, "mean_coordination": 2.3, "mean_bond_length_angstrom": 2.422, "formation_energy_ev_per_atom": -0.034, "bulk_modulus_gpa": 11.37, "shear_modulus_gpa": 5.091, "failures": [], "structure_from_the_learned_potential": {"cubic_cell_side_angstrom": 14.353, "positions_angstrom": {"In": [[13.784, 13.628, 4.935], [14.199, 4.477, 0.569], [4.102, 9.724, 1.841], [2.0, 6.26, 3.09], [2.501, 12.909, 3.607], [4.896, 7.248, 5.378], [1.241, 9.922, 4.945], [1.021, 2.485, 4.146]], "S": [[6.317, 13.664, 3.658], [2.317, 4.388, 11.599], [0.004, 4.877, 3.035], [10.751, 2.263, 1.18], [7.613, 13.779, 5.248], [6.569, 12.26, 8.336], [8.292, 11.356, 7.715], [11.162, 14.159, 7.683], [6.645, 12.623, 10.379], [3.666, 10.743, 4.152], [10.996, 11.008, 1.44], [3.067, 2.64, 2.704]], "Se": [[1.085, 2.824, 10.415], [5.453, 9.067, 7.129], [12.222, 12.343, 0.321], [5.492, 7.661, 9.029], [12.605, 8.289, 7.072], [9.078, 11.996, 12.85], [3.26, 13.53, 9.021], [4.492, 8.692, 13.711], [9.899, 5.048, 6.81], [0.167, 11.787, 3.205], [10.875, 6.369, 9.943], [11.964, 4.927, 5.726], [13.562, 10.522, 10.25], [3.914, 2.939, 12.003], [10.738, 6.7, 2.262], [2.277, 7.317, 5.448], [12.639, 9.212, 11.974], [14.047, 14.06, 12.627], [5.798, 2.528, 0.198], [9.471, 8.324, 13.294], [7.939, 6.969, 12.098], [10.061, 11.89, 10.665], [14.039, 0.63, 0.49], [5.5, 7.543, 2.82], [12.076, 2.976, 12.257], [9.124, 5.457, 3.379], [13.351, 3.822, 10.446], [9.36, 5.264, 11.383], [9.857, 9.936, 4.481], [8.925, 6.7, 5.449], [4.203, 0.855, 7.643], [4.345, 3.667, 5.96], [13.24, 1.306, 3.378], [5.924, 3.965, 11.339], [4.172, 12.258, 0.482], [3.77, 6.14, 8.637], [8.504, 1.203, 12.3], [9.035, 3.78, 0.902], [6.488, 0.657, 13.258], [10.165, 13.915, 13.467], [10.169, 9.681, 10.085], [6.25, 5.075, 5.785], [7.029, 10.531, 2.094], [9.999, 0.69, 2.449], [13.39, 2.388, 7.117], [7.248, 2.735, 2.0], [4.331, 5.569, 2.221], [0.968, 3.55, 6.566], [9.148, 8.134, 1.221], [12.814, 7.025, 11.13], [10.685, 11.865, 3.527], [8.229, 1.541, 5.494], [1.553, 8.695, 2.123], [4.605, 2.134, 4.217], [0.013, 0.681, 8.522], [8.32, 9.32, 8.522], [10.443, 1.461, 4.653], [12.067, 12.497, 6.572], [1.228, 2.357, 0.097], [13.045, 9.056, 4.921], [1.878, 7.501, 8.58], [4.974, 11.612, 11.335], [13.485, 6.133, 7.086], [12.351, 0.07, 9.538], [6.29, 1.402, 8.647], [11.85, 4.686, 13.852], [1.134, 11.089, 7.298], [1.264, 6.32, 13.689], [3.51, 14.192, 1.625], [1.929, 13.497, 12.289], [6.15, 9.979, 12.781], [0.271, 8.254, 0.187], [7.465, 10.257, 4.373], [3.392, 11.524, 7.772], [6.084, 3.7, 9.022], [7.308, 12.911, 1.858], [1.862, 0.133, 5.54], [1.809, 8.043, 10.885], [1.479, 10.339, 10.814], [2.332, 11.505, 13.45]]}}, "structure_relaxed_by_dft": {"cubic_cell_side_angstrom": 14.396, "positions_angstrom": {"In": [[13.53, 14.053, 5.212], [14.252, 4.504, 0.332], [4.165, 9.601, 1.65], [1.998, 6.4, 2.949], [2.314, 12.719, 3.517], [5.023, 7.18, 5.3], [1.706, 9.531, 5.269], [0.694, 2.914, 3.85]], "S": [[5.997, 13.584, 3.98], [2.545, 4.205, 11.654], [14.253, 5.128, 2.849], [10.598, 2.49, 1.088], [7.38, 13.823, 5.476], [6.851, 12.513, 8.557], [8.369, 11.292, 7.836], [11.011, 14.18, 7.729], [6.977, 12.819, 10.585], [3.65, 10.669, 4.063], [11.84, 10.286, 1.481], [2.865, 2.648, 2.622]], "Se": [[1.167, 2.831, 10.432], [5.289, 9.168, 6.965], [13.412, 11.761, 1.207], [5.222, 7.869, 8.977], [12.943, 8.19, 7.211], [9.413, 12.071, 13.155], [3.601, 13.853, 9.298], [4.744, 8.717, 13.581], [9.909, 4.866, 6.877], [14.212, 11.842, 3.459], [10.982, 6.48, 9.883], [11.899, 4.792, 5.664], [13.634, 10.659, 9.972], [4.096, 2.642, 11.932], [10.657, 6.813, 2.518], [2.38, 6.99, 5.511], [12.945, 9.359, 11.759], [13.735, 13.89, 12.593], [5.689, 2.482, 0.307], [9.686, 8.45, 13.469], [8.139, 7.148, 12.222], [10.3, 11.901, 10.908], [13.876, 0.547, 0.332], [5.528, 7.449, 2.713], [12.132, 3.141, 12.156], [8.933, 5.62, 3.551], [13.517, 3.926, 10.383], [9.517, 5.437, 11.423], [9.661, 10.984, 4.447], [8.881, 6.66, 5.714], [4.225, 1.233, 7.878], [4.182, 3.683, 5.951], [13.23, 1.281, 3.249], [6.105, 3.79, 11.524], [3.907, 12.286, 0.331], [3.857, 6.037, 8.809], [8.345, 1.225, 12.357], [8.85, 4.035, 0.942], [6.412, 0.57, 13.534], [9.992, 14.309, 13.458], [10.204, 9.704, 10.277], [6.213, 4.95, 5.843], [6.957, 10.662, 1.96], [9.846, 0.822, 2.214], [13.446, 1.953, 7.061], [7.159, 2.948, 2.089], [4.274, 5.485, 2.185], [1.062, 3.046, 6.46], [9.252, 8.34, 1.36], [12.976, 7.106, 10.997], [10.303, 11.712, 2.408], [8.109, 1.518, 5.441], [1.547, 8.856, 2.002], [4.273, 2.079, 4.25], [14.289, 0.429, 8.741], [8.194, 9.411, 8.918], [10.259, 1.365, 4.508], [11.98, 12.515, 6.661], [1.057, 2.244, 14.335], [13.482, 9.42, 5.27], [1.598, 6.764, 9.129], [5.279, 11.851, 11.551], [13.537, 5.953, 6.923], [12.149, 0.085, 9.635], [6.482, 1.701, 8.45], [11.9, 4.877, 13.742], [1.699, 11.683, 7.226], [1.512, 6.267, 13.667], [3.162, 14.15, 1.592], [1.576, 13.44, 12.08], [6.406, 10.219, 12.972], [0.452, 8.233, 14.362], [7.333, 10.086, 4.16], [3.992, 11.932, 7.97], [6.364, 3.903, 9.173], [6.918, 13.131, 2.07], [1.794, 13.762, 5.906], [1.881, 8.216, 10.924], [1.651, 10.314, 9.974], [2.091, 11.534, 13.362]]}}, "run_times": ["melt and quench on a learned NEP in LAMMPS, and an anneal on PET-MAD-S 1.6, 6 runs (100 atoms): 1,183 to 1,254 s each on 4 vCPUs (AMD EPYC).", "r²SCAN+rVV10 relaxation in VASP, 6 runs (100 atoms): 1,102 to 4,316 s each on 16 vCPUs (AMD EPYC, Intel Xeon).", "r²SCAN response to a field in VASP, 2 runs (100 atoms): 3,513 to 4,754 s each on 16 vCPUs (AMD EPYC).", "r²SCAN+rVV10 force constants in VASP, 2 runs (100 atoms): 850 to 1,020 s each on 16 vCPUs (AMD EPYC).", "r²SCAN+rVV10 elastic constants in VASP, 6 runs (100 atoms): 1,152 to 2,282 s each on 16 vCPUs (AMD EPYC).", "HSE06 levels in VASP, 4 runs (100 atoms): 217 to 314 s each on 16 vCPUs (AMD EPYC).", "r²SCAN optical spectrum in VASP, 4 runs (100 atoms): 554 to 1,780 s each on 16 vCPUs (AMD EPYC).", "r²SCAN response to a field in VASP, with no result, 2 runs: 91 to 106 s each on 16 vCPUs (AMD EPYC, Intel Xeon)."]}